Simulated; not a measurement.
{"formula": "Ag2Ir3O8", "space_group": "C2/m", "property": "magnetic moments under pressure", "method": {"name": "r²SCAN, from cells of slightly less and more volume with the shape and atoms relaxed, at 0 K", "program": "dft", "known_error": "In our tests of r²SCAN on three strongly magnetic metals, the net moment's fall with pressure was within 12% of the measured one in two of them, but three times too small in YFe₂, and in 29 crystals whose d ln m/d ln V was 1 or more, another meta-GGA found no magnetic order in half, and typically differed by a factor of two in the rest."}, "notes": ["The values leave out spin–orbit coupling.", "The remaining notes are on the crystal's structure and ground state.", "Without a U, r²SCAN can turn an insulating oxide or halide with moments into a metal.", "r²SCAN can give a metal moments that are too large, or that the real one lacks, and can choose the wrong order."], "caution": "The crystal's structure or ground state is in some doubt; see the notes after the results.", "values": {"log_moment_slope_with_log_volume": 5.91, "hydrostatic_bulk_modulus_GPa": 50.3}, "structure": {"cell": {"a": 10.456, "b": 6.224, "c": 5.331, "beta": 101.18}, "sites": [["Ag", "4i", 0.3025, 0, 0.9373], ["Ir", "2a", 0, 0, 0], ["Ir", "4h", 0, 0.2573, 0.5], ["O", "4i", 0.0966, 0, 0.6994], ["O", "4i", 0.3955, 0, 0.3462], ["O", "8j", 0.0929, 0.2219, 0.2243]], "relaxed_in": "r²SCAN", "starting_structure": "a calculated one from the Alexandria database"}, "ground_state": {"method": "r²SCAN", "program": "dft", "energy_above_hull_meV_per_atom": 98, "magnetic_order": "antiferromagnetic", "kind_of_order_is_decided_in_this_method": false}, "notes_on_the_results": {"notes": ["With 2% less and more volume (steps of 0.02 in ln V), and the shape and atoms relaxed, in the same magnetic order, the pressure changes by +1.12 and −0.90 GPa, which is a bulk modulus of 50.3 GPa. Each 1% of volume changes a by 1.18%, b by 0.02% and c by 0.03%, and the angles too.", "The integral of the spin density's size, which is 0.08 μB per atom, changes by −11.57% when squeezed and by +12.08% when stretched, so d ln m/d ln V is 5.91.", "The remaining notes are on the crystal's structure and ground state.", "The magnetic order is undecided, since the lowest states are too close to rank with confidence.", "Spin–orbit coupling takes the ground state's density of states at the Fermi level from 0.41 to 0.61 per eV per atom. So large a change may come from a sharp peak, and is then unreliable.", "The moments vanish in a run with spin–orbit coupling, so the magnetic order that is given may exist only without it."]}, "run_times": {"this_property": ["r²SCAN relaxation in a fixed cell, 7 runs (26 atoms, 256 k-points, spin-polarised): from 69 s (1 step) to 6.1 min (4 steps) on 16 vCPUs (Intel Xeon), summing to 26 min."]}}